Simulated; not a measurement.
{"formula": "Ba2Ag2S3", "space_group": "C2/m", "property": "relaxed structure and formation energy", "method": {"name": "r²SCAN+rVV10", "program": "dft", "known_error": "On compounds with a large volume per atom in our tests, it missed measured formation enthalpies by 0.06 eV per atom and volumes by 1.7% on average. Its competing phases and elements may have used one too. Put on one zero, their energies agreed within 0.13 meV per atom in nine of ten, but about one magnetic run in fifty ended in another state."}, "notes": ["A learned potential took the relaxation's first steps, and DFT finished it. No distortion of lower symmetry was looked for, except any that an order of spins or orbitals brings, so the crystal may be unstable against one.", "The hull is built from a list of measured and predicted phases of these elements, in the same method. Most of those were relaxed by a learned potential and then loosely by DFT, which in a few left the potential's cell as it was.", "In our tests the cohesive energies of 22 transition metals missed by 0.4 eV per atom on average, and a compound carries its elements' errors in proportion.", "A label such as S1 counts that element's sites, in the structure's order.", "The formation energy is relative to fcc Ag, bcc Ba and orthorhombic S₈.", "Our list of phases has no other structure of this formula, so none was compared.", "r²SCAN+rVV10 puts Cu's and Ag's filled d levels too high, so such a compound's gap is typically 0.6 to 1.1 eV too narrow, and can close."], "structure": {"cell": {"a": 12.314, "b": 4.209, "c": 7.682, "beta": 118.16}, "sites": [["Ag", "4i", 0.2298, 0, 0.1089], ["Ba", "4i", 0.4367, 0, 0.6799], ["S", "2a", 0, 0, 0], ["S", "4i", 0.1712, 0, 0.6834]], "relaxed_in": "r²SCAN+rVV10", "before_relaxation": {"source": "a calculated one from the Alexandria database", "space_group": "C2/m", "cell": {"a": 12.595, "b": 4.278, "c": 7.779, "beta": 118.84}, "sites": [["Ag", "4i", 0.2295, 0, 0.1131], ["Ba", "4i", 0.434, 0, 0.6808], ["S", "2a", 0, 0, 0], ["S", "4i", 0.1722, 0, 0.683]]}}, "values": {"formation_energy_eV_per_atom": -1.418, "energy_above_hull_meV_per_atom": 44, "cohesive_energy_eV_per_atom": 4.28, "band_gap_eV": 1.57, "gap_is_direct": false, "least_direct_gap_eV": 1.6, "density_g_per_cm3": 5.55, "volume_Å3_per_atom": 25.07, "magnetic_order": "none", "dimensions_of_bonding": 3, "is_polar": false, "nearest_neighbours_Å": {"Ag–S": 2.54, "Ba–S": 3.05}, "neighbours": {"Ag": "4 S (1 at 2.54, 2 at 2.57 and 1 at 3.00 Å) and 2 Ag at 2.87 Å [AgS₄, with angles of 89, 109, 110 and 118°]", "Ba": "7 S at 3.05 to 3.56 Å", "S1": "2 Ag at 2.54 Å (180° apart) and 4 Ba at 3.05 Å", "S2": "3 Ag (2 at 2.57 and 1 at 3.00 Å, the nearest two 110° apart) and 5 Ba (2 at 3.24, 1 at 3.28 and 2 at 3.56 Å)"}, "shortest_distances_of_other_pairs_Å": {"Ag–Ba": 3.63, "Ba–Ba": 3.76}, "lowest_mixture_of_other_formulas": [{"formula": "BaAg2S2", "space_group": "R-3", "share_of_atoms": 0.714, "formation_energy_eV_per_atom": -1.068, "structure_is_from": "our own calculations"}, {"formula": "BaS", "space_group": "Fm-3m", "share_of_atoms": 0.286, "formation_energy_eV_per_atom": -2.448, "structure_is_from": "the Materials Project"}], "energy_above_that_mixture_meV_per_atom": 44}, "notes_on_the_results": {"notes": ["Through its 4 S, Ag shares edges with 2 Ag and 6 Ba, and corners with 3 Ag (Ag–S–Ag 110 to 180°) and 7 Ba. Through its 7 S, Ba shares faces with 3 Ba, edges with 6 Ag and 5 Ba, and corners with 7 Ag and 6 Ba.", "The BaAg₂S₂ in the mixture lies 15 meV per atom below a measured form, which is in space group P-3m1 (COD 1509711).", "No moments survive from a start with parallel spins.", "The band gap is indirect, from the zone-boundary point k = (1, 0, 0) to Γ. The least direct gap lies at Γ. Here k is in the reciprocal axes of the conventional cell."]}, "run_times": {"relaxation_and_ground_state": ["The learned potential PET-MAD, first guess at the structure, which DFT may not use (7 atoms): 16 s on 4 vCPUs (AMD EPYC).", "r²SCAN+rVV10 single point, 2 runs (7 atoms): 13 s (54 k-points, spin-polarised) and 16 s (225 k-points) on 4 vCPUs (AMD EPYC).", "r²SCAN+rVV10 relaxation (7 atoms, 54 k-points, 6 steps): 19 s on 4 vCPUs (AMD EPYC).", "r²SCAN+rVV10 single point with band energies, 2 runs (7 atoms, 54 k-points): 10 s (bands at 22 k-points) and 30 s (bands at 107 k-points) on 4 vCPUs (AMD EPYC).", "Together these used 6.9 vCPU-minutes."]}}